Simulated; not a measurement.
{"molecule": "WCl5(OtBu)", "what": "The cross section and rate for the ionisation of (tert-butoxo)pentachlorotungsten by electrons, with its polarisability, in the gas", "formula": "C4H9Cl5OW", "ligands": {"OtBu": "tert-butoxo"}, "about": "Each species is calculated as one molecule in vacuum, in its lowest form found. Molecules are chosen to fill series, and some have never been made.", "series": ["The ions of WCl5X, in the gas"], "method": {"structure": "The lowest form found of the neutral, a singlet, from starts that the learned potential OrbMol-v2 proposed. It was relaxed in ωB97X-D3(BJ), in PySCF.", "cross_section": "The binary-encounter-Bethe (BEB) model of Kim and Rudd (Phys. Rev. A 50, 3954), a formula with no fitted constant, on the binding and kinetic energies of Hartree–Fock orbitals from PySCF 2.15.1. Those are in def2-TZVP. The level with the largest share (92%) of the orbital that ωB97X-D3(BJ)'s ion lacks is moved to ωB97M-V's vertical ionisation energy, as is any that lies above that, and the others keep Hartree–Fock's energies, which are often too deep. The rates depend strongly on those levels, so they're rougher than the peak. It's the total over all the ions that a collision gives, but leaves out excitation followed by autoionisation. Orbitals of like energies are listed together. Atoms beyond Ne have that basis uncontracted, and SBKJC core potentials, after Huo and Kim (Chem. Phys. Lett. 319, 576). Ionisation from those cores is left out.", "on_G₀W₀'s_levels": "The same sum, on ωB97X-D3(BJ)'s orbitals in that basis, with their binding energies from PySCF's G₀W₀ (density-fitted, by analytic continuation), and with no level moved. Each estimates a band of the photoelectron spectrum, without spin–orbit coupling, though beyond about 20 eV a real band often breaks up into satellites. Levels that DFT puts deeper than 40 eV only keep DFT's energies, and are marked so. A level's make-up is Löwdin's, in the free atoms' orbitals.", "dipole_and_polarisability": "ωB97M-V without its VV10 term, in PySCF, with all electrons in x2c-TZVPPall and diffuse functions. The polarisability is the electronic part alone, from the dipole in small static fields."}, "checks_against_measurements": ["On 1 measured peak cross section of a transition metal's compound, BEB on Hartree–Fock's levels is off by 0.30 Å² (2.0%), but that is too few to judge. BEB on G₀W₀'s levels is off by 9.7%.", "The rates, and the cross sections away from the peak, aren't checked.", "On 23 measured first photoelectron bands of transition metals' compounds (mostly closed shells), G₀W₀ is off by a mean of 0.25 eV (2.6%) and at most 0.7 eV, which passes the limit of 5% that was set beforehand. Their deeper levels aren't checked.", "On 16 measured polarisabilities (of hydrides, halides, three metallocenes and OsO4), ωB97M-V is off by a mean of 0.31 Å³ (3.6%), which passes the limit of 6% that was set beforehand, as do its trends. It had no case like this one, so this counts as unchecked."], "vertical_ionisation_energy_eV": {"ωB97M-V": 10.48, "PBE0-D3(BJ)": 10.08, "r²SCAN-D4": 9.73, "B2GP-PLYP-D3(BJ)": 10.3}, "Hartree–Fock_orbitals_[binding_eV,kinetic_eV,electrons]": [[11.7, 26.6, 6, "moved to the ionisation energy"], [12.4, 26.8, 4], [12.7, 27.0, 4], [12.9, 34.1, 4], [14.1, 29.7, 4], [14.7, 27.3, 8], [15.3, 25.3, 4], [15.4, 28.6, 2], [16.0, 31.0, 2], [16.6, 24.8, 2], [16.6, 30.3, 6], [18.6, 39.9, 4], [19.1, 37.2, 2], [22.9, 47.7, 2], [26.5, 35.1, 4], [29.4, 17.4, 4], [29.6, 16.0, 4], [30.2, 33.6, 2], [30.6, 20.0, 2], [38.5, 72.3, 2], [59.8, 50.6, 6], [100.5, 37.2, 2], [306.8, 435.9, 8], [562.0, 794.4, 2]], "BEB_cross_section_Å²": {"12 eV": 0.603, "15 eV": 3.05, "20 eV": 9.84, "30 eV": 19.8, "50 eV": 28.3, "70 eV": 30.1, "100 eV": 29.4, "200 eV": 23.4, "500 eV": 13.7, "1000 eV": 8.29}, "its_peak": {"eV": 76, "Å²": 30.2}, "BEB_rate_coefficient_for_Maxwellian_electrons_m³_per_s": {"kT = 2 eV": {"value": 4.7e-16, "with_the_methods'_highest_and_lowest_ionisation_energies": [4.7e-16, 6.5e-16]}, "kT = 3 eV": {"value": 4.6e-15, "with_the_methods'_highest_and_lowest_ionisation_energies": [4.6e-15, 5.5e-15]}, "kT = 5 eV": {"value": 3.4e-14, "with_the_methods'_highest_and_lowest_ionisation_energies": [3.4e-14, 3.8e-14]}, "kT = 10 eV": {"value": 1.9e-13, "with_the_methods'_highest_and_lowest_ionisation_energies": [1.9e-13, 2.1e-13]}}, "on_G₀W₀'s_levels": {"G₀W₀_levels_[binding_eV,kinetic_eV,electrons,make-up]": [[10.6, 27.0, 6, "98% Cl 3p"], [11.3, 27.6, 6, "92% Cl 3p"], [11.5, 27.9, 2, "90% Cl 3p"], [11.5, 37.4, 2, "60% Cl 3p, 21% O 2p"], [11.6, 33.2, 2, "74% Cl 3p"], [12.9, 29.6, 4, "50% Cl 3p, 34% C 2p"], [13.3, 28.7, 6, "57% Cl 3p"], [13.8, 23.8, 2, "60% Cl 3p, 31% W 5d"], [14.1, 28.7, 6, "46% C 2p, 30% H 1s"], [14.5, 30.1, 2, "58% Cl 3p, 31% W 5d"], [14.7, 24.8, 2, "70% Cl 3p"], [14.8, 32.6, 2, "43% C 2p, 27% H 1s"], [15.2, 31.6, 4, "44% C 2p, 20% H 1s"], [16.5, 38.3, 4, "36% C 2p, 33% O 2p"], [17.4, 36.7, 2, "51% C 2p, 20% H 1s"], [20.1, 49.3, 2, "38% O 2p"], [23.4, 35.9, 4, "47% C 2s, 30% H 1s"], [24.4, 18.6, 2, "85% Cl 3s"], [24.6, 16.2, 6, "93% Cl 3s"], [25.6, 22.3, 2, "54% Cl 3s"], [25.7, 33.6, 2, "33% C 2s, 30% Cl 3s"], [32.0, 72.0, 2, "64% O 2s"], [53.4, 50.4, 6, "97% W 5p", "DFT's"], [89.4, 37.5, 2, "97% W 5s", "DFT's"], [280.8, 435.5, 8, "99% C 1s", "DFT's"], [525.5, 793.7, 2, "100% O 1s", "DFT's"]], "BEB_cross_section_Å²": {"12 eV": 0.88, "15 eV": 4.79, "20 eV": 13.2, "30 eV": 24.5, "50 eV": 33.5, "70 eV": 35.2, "100 eV": 33.9, "200 eV": 26.6, "500 eV": 15.4, "1000 eV": 9.28}, "its_peak": {"eV": 72, "Å²": 35.2}, "BEB_rate_coefficient_for_Maxwellian_electrons_m³_per_s": {"kT = 2 eV": 6.9e-16, "kT = 3 eV": 6.4e-15, "kT = 5 eV": 4.5e-14, "kT = 10 eV": 2.4e-13}, "agreement": "Its first level, at 10.61 eV, is 1% above ωB97M-V's vertical ionisation energy without its spin–orbit shift. Its peak is 16% above that on Hartree–Fock's levels, and its rate at kT = 3 eV is 40% above theirs."}, "in_ωB97M-V": {"dipole_moment_D": 5.79, "mean_polarisability_Å³": 27.1}, "atoms_in_ωB97X-D3(BJ)_Å": "W 0.000 0.000 0.000; Cl -1.928 0.828 -0.946; Cl 0.274 1.967 1.141; Cl -1.269 -0.835 1.723; Cl 1.869 -0.854 1.037; Cl -0.337 -2.026 -1.074; C 2.252 2.106 -2.634; C 1.686 0.690 -2.645; C 2.773 -0.379 -2.635; C 0.658 0.478 -3.751; O 0.967 0.543 -1.392; H 2.932 2.244 -1.780; H 1.442 2.847 -2.566; H 2.813 2.282 -3.563; H 2.327 -1.382 -2.568; H 3.356 -0.311 -3.566; H 3.451 -0.235 -1.782; H 1.151 0.584 -4.729; H 0.219 -0.528 -3.683; H -0.149 1.222 -3.679", "run_times": ["ωB97X-D3(BJ) relaxations of a neutral species, with its vibrations, and its single points in four functionals and with spin–orbit coupling, and its ions at that structure, its Hartree–Fock orbitals and its dipole in small fields, in PySCF (20 atoms): 3,146 s on 16 vCPUs (Intel Xeon).", "ωB97X-D3(BJ) single points of a neutral and its cation, with the neutral's Hartree–Fock orbitals and G0W0 levels, in PySCF (20 atoms): 560 s on 16 vCPUs (Intel Xeon)."]}